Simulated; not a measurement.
{"formula": "ScCu3Al2", "space_group": "P6_3/mmc", "property": "orbital make-up of the electronic states", "method": {"name": "r²SCAN, with Löwdin's projections of the states", "program": "our DFT code", "known_error": "In our tests on 61 crystals, our DFT code and VASP agreed within 0.05 eV on a centre and 1 point on a share nine times in ten, but another choice of orbitals often changes a share by 10 to 60% of itself, and typically moves a centre by 0.1 eV, or by 0.3 for an early metal's d and 0.7 for a metal's p."}, "notes": ["Our DFT code projects the states on free atoms' orbitals, made orthogonal by Löwdin's method, and our own script averages over energy, so counts and shares are approximate.", "A shell's centre is the mean energy of the middle 80% of its filled states, over all its element's atoms, and its marks are the means around their 10% and 90% points. Its count includes its share of the bonds, so a formally empty shell has one too.", "Energies are from the Fermi level, and states are counted down to −12 eV, or −17 for Sc 3d and Al 3p. A shell may have gaps between its marks, so its centre is a mean and needn't be a level. Weight in a distant band can pull a mark far out, and the centre too.", "Densities of states are of both spins, and are converged to about 5%, except beside narrow peaks and in dips. Those at the Fermi level are averaged over about 0.1 eV, so beside a steep edge they take in its tail.", "The rest of the states lies in shells that aren't named, such as most elements' outer s, or in no orbital, as between the atoms. Most metals' empty p shells aren't projected on, so their neighbours' counts and shares take in part of that weight.", "The d shell of Sc is wide enough to take in part of the neighbours' states, so its weight in the filled states and at the Fermi level can be too high."], "values": {"filled_shells": {"Sc 3d": {"electrons_per_atom": 2.0, "centre_eV": -2.04, "lower_mark_eV": -5.1, "upper_mark_eV": -0.3}, "Cu 3d": {"electrons_per_atom": 9.7, "centre_eV": -3.79, "lower_mark_eV": -4.7, "upper_mark_eV": -2.9}, "Al 3p": {"electrons_per_atom": 2.6, "centre_eV": -3.6, "lower_mark_eV": -7.5, "upper_mark_eV": -0.7}}, "states_at_the_fermi_level_per_eV_per_atom": 0.26, "mean_states_per_eV_per_atom_in_ranges_from_the_fermi_level": {"−1.5 to 0 eV": 0.39, "−0.3 to 0 eV": 0.3, "0 to 0.3 eV": 0.27, "0 to 1.5 eV": 0.38}, "shares_at_the_fermi_level_percent": {"Sc 3d": 36, "Al 3p": 35, "Cu 3d": 12, "the rest": 17}, "states_at_the_fermi_level_per_eV_per_atom_of_its_element": {"Sc 3d": 0.57, "Cu 3d": 0.063, "Al 3p": 0.28}}, "structure": {"cell": {"a": 4.14, "c": 11.716}, "sites": [["Sc", "2b", 0, 0, 0.25], ["Cu", "2a", 0, 0, 0], ["Cu", "4f", "1/3", "2/3", 0.1387], ["Al", "4f", "1/3", "2/3", 0.5776]], "relaxed_in": "r²SCAN", "starting_structure": "a calculated one from the Alexandria database"}, "ground_state": {"method": "r²SCAN", "program": "our DFT code", "energy_above_hull_meV_per_atom": 36, "magnetic_order": "none"}, "notes_on_the_results": {"notes": ["Within 1.5 eV of the Fermi level the density of states, per eV and atom and averaged over about 0.1 eV, is highest (0.57) at +1.15 eV. Within 1.5 eV of the Fermi level it is lowest (0.26) at the Fermi level."]}, "run_times": {"this_property": ["Our DFT code, r²SCAN single point with density of states (12 atoms, 300 k-points, 1,944-point k-mesh for the density of states): 15 s on 16 vCPUs (AMD EPYC)."]}}